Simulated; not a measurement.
{"formula": "C6H5Cu2N5", "space_group": "P2_1/c", "property": "point defect", "of": {"defect": "Cu vacancy", "site": ["Cu", "4e", 0.0194, 0.0655, 0.0911]}, "method": {"name": "HSE06 supercell at one k-point, with the atoms held where r²SCAN+rVV10 left them after a search in PBEsol, and corrected for its size", "program": "VASP 6.6.1, with our DFT code for the band gap and the permittivities, and pydefect 0.10.1 for the correction"}, "notes": ["Charges from +3 to −1 were calculated, in a supercell of 144 atoms whose images lie 10.1 Å apart. There, at one mean-value k-point, away from Γ, VASP relaxed 16 defect structures with PBEsol, and then, with r²SCAN+rVV10, the best at each charge that the defect held. A relaxation stops, often at its first step in the second functional, once it is predicted to gain under 4 meV more in the first or 8 meV in the second, and that gain is counted. One that runs out of steps may have up to 50 meV left. The size correction (after Kumagai and Oba) uses a static permittivity of 3.9 to 5.3 by axis. Of two sites it is on the one that is lowest at a charge of +1, by 0.18 eV in PBEsol. Its other charges were started only there, and on another site its levels may differ.", "Only the nearest neighbours are listed, so longer bonds may be left out.", "The remaining notes are on the crystal's structure and ground state.", "The gap in r²SCAN+rVV10 is typically 20 to 30% too narrow, by our tests."], "caution": "Some of these results are doubtful; see the notes after them.", "values": {"host_band_gap_eV": 3.0, "stable_charges": [1, 0, -1], "transition_levels": [{"charges": "+1/0", "above_valence_band_eV": 0.26, "below_conduction_band_eV": 2.75}, {"charges": "0/-1", "above_valence_band_eV": 0.9, "below_conduction_band_eV": 2.1}]}, "structure": {"cell": {"a": 7.113, "b": 14.735, "c": 7.484, "beta": 92.36}, "sites": [["Cu", "4e", 0.0194, 0.0655, 0.0911], ["Cu", "4e", 0.4738, 0.0586, 0.6077], ["C", "4e", 0.0729, 0.7432, 0.9536], ["C", "4e", 0.1616, 0.0416, 0.8727], ["C", "4e", 0.1812, 0.6637, 0.935], ["C", "4e", 0.3242, 0.6731, 0.3616], ["C", "4e", 0.3388, 0.0466, 0.372], ["C", "4e", 0.4298, 0.7493, 0.8457], ["N", "4e", 0.1051, 0.239, 0.4923], ["N", "4e", 0.1456, 0.6749, 0.4137], ["N", "4e", 0.2089, 0.068, 0.2793], ["N", "4e", 0.2876, 0.0591, 0.7822], ["N", "4e", 0.3568, 0.6671, 0.8827], ["H", "4e", 0.1224, 0.5977, 0.9645], ["H", "4e", 0.1507, 0.1802, 0.4384], ["H", "4e", 0.1654, 0.2025, 0.9527], ["H", "4e", 0.382, 0.607, 0.3317], ["H", "4e", 0.4262, 0.2484, 0.1958]], "relaxed_in": "r²SCAN+rVV10", "starting_structure": "a measured one from the Crystallography Open Database"}, "ground_state": {"method": "r²SCAN+rVV10", "program": "our DFT code", "energy_above_hull_meV_per_atom": 219, "magnetic_order": "none"}, "notes_on_the_results": {"notes": ["VASP then ran HSE06 on three of the defect's structures and on the perfect cell, with the atoms held. Those are the states that were stable in r²SCAN or might become so, and the hybrid hasn't tested any other charge. The valence-band top is the perfect cell's highest level, moved by r²SCAN's step from its k-point to the true top, and the gap of 3.0 eV is HSE06's by our DFT code.", "As the Fermi level rises through the gap, the defect's charge goes from +1 to 0, then −1. (+1/0) lies 0.26 eV above the valence-band top and 2.75 eV below the conduction-band bottom. (0/−1) lies 0.90 eV above the valence-band top and 2.10 eV below the conduction-band bottom.", "Counting from the valence-band top, the study from r²SCAN+rVV10's energies, in the same gap, has (+1/−1) at 0.63 eV.", "At a charge of +1, one C atom nearby moves 1.2 Å, and then has 2 N at 1.22 to 1.32 Å. At a charge of 0, with one unpaired electron and 67% of the atoms' spin on one Cu, its 2 nearest N (at first 1.91 to 1.99 Å away) move by up to 0.3 Å outwards, and its 2 nearest C (at first 1.99 to 2.06 Å away) move about 0.3 Å outwards. At a charge of −1, its 2 nearest N (at first 1.91 to 1.99 Å away) move by 0.1 to 0.3 Å outwards, and its 2 nearest C (at first 1.99 to 2.06 Å away) move about 0.25 Å outwards.", "At a charge of +1, HSE06 leaves a force of 1.2 eV/Å, net of any in the perfect cell, on an atom, so that state might gain up to some tenths of an eV by relaxing.", "HSE06 often makes so wide a gap too narrow, by a few tenths of an eV or, in the widest, by over 2 eV, so levels may lie further from one edge or both than is given, and one just inside the true gap may be missed.", "The remaining notes are on the crystal's structure and ground state.", "Its volume ends 7% smaller and its cell's c ends 7% shorter than in the measured structure from which it began."], "on_the_method": {"known_error": "This sort of defect wasn't checked systematically, but donors' levels deeper than 0.1 eV were 0.3 eV from measured ones on average, and anion vacancies' 0.5 eV."}}, "run_times": {"this_property": ["Our DFT code, r²SCAN single point, 2 runs (72 atoms): 12 s (12 k-points) and 21 s (48 k-points) on 16 vCPUs (AMD EPYC).", "Our DFT code, r²SCAN single point with band energies, 4 runs (72 atoms): from 20 s (12 k-points, bands at 29 k-points) to 31 s (12 k-points, bands at 40 k-points) on 16 vCPUs, summing to 1.8 min.", "Our DFT code, HSE06 single point with band energies (72 atoms, 12 k-points, bands at 2 k-points): 4.9 min on 32 vCPUs (Intel Xeon).", "Our DFT code, r²SCAN DFPT Γ-point phonons, permittivity and Born charges with their ground state (72 atoms, 24 k-points, further k-points of its own for the field's response): 14 min on 16 vCPUs (Intel Xeon).", "pydefect, finite-size charge corrections, 17 runs: 2 to 3 s each on 4 vCPUs, summing to 40 s.", "Its runs, timed or not, include those on the perfect crystal, and the semilocal search for the defect's structures."]}}